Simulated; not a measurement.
{"formula": "KCo2Se3", "space_group": "P2_1/m", "property": "relaxed structure and formation energy", "method": {"name": "r²SCAN", "program": "dft", "known_error": "On compounds other than oxides and halides in our tests, it missed measured formation enthalpies by 0.06 eV per atom and volumes by 1.6% on average. Its competing phases and elements may have used any of our builds. Put on one zero, their energies agreed within 0.13 meV per atom in nine of ten, but about one magnetic run in fifty ended in another state."}, "notes": ["A learned potential took the relaxation's first steps, and DFT finished it. No distortion of lower symmetry was looked for, except any that an order of spins or orbitals brings, so the crystal may be unstable against one.", "The hull is built from a list of measured and predicted phases of these elements, in the same method. Most of those were relaxed by a learned potential and then loosely by DFT, which in a few left the potential's cell as it was.", "In our tests the cohesive energies of 22 transition metals missed by 0.4 eV per atom on average, and a compound carries its elements' errors in proportion.", "A label such as Co1 counts that element's sites, in the structure's order.", "Our list of phases has no other structure of this formula, so none was compared.", "A non-collinear magnetic order, of which none was calculated, may be lower.", "Its gap is called direct or indirect in the zone of the magnetic cell, which is twice as large as the crystal's primitive cell and folds its bands.", "r²SCAN's large moments can open a gap in a chalcogenide or pnictide of Fe, Co or Ni that is really a metal, as FeSe is, though a real gap may also be over twice as wide.", "r²SCAN can choose the wrong magnetic order, or give one to a crystal that really has none."], "caution": "Some of these results are doubtful; see the notes after them.", "values": {"formation_energy_eV_per_atom": -0.577, "energy_above_hull_meV_per_atom": 49, "cohesive_energy_eV_per_atom": 3.56, "band_gap_eV": 0.62, "gap_is_direct": false, "least_direct_gap_eV": 0.66, "density_g_per_cm3": 4.95, "volume_Å3_per_atom": 22.02, "magnetic_order": "antiferromagnetic", "kind_of_order_is_decided_in_this_method": true, "net_moment_μB_per_formula_unit": 0.0, "dimensions_of_bonding": 3, "is_polar": false, "nearest_neighbours_Å": {"Co–Se": 2.35, "K–Se": 3.3}, "neighbours": {"K": "8 Se (7 at 3.30 to 3.45 and 1 at 4.07 Å), 2 K at 3.68 Å and 3 Co (1 at 3.86 and 2 at 3.87 Å) [1 more Se at 4.88 Å]", "Co1": "6 Se at 2.36 to 2.51 Å [CoSe₆ octahedron, angles 82 to 99°]", "Co2": "4 Se (1 at 2.35, 2 at 2.38 and 1 at 2.50 Å) and 2 Co at 2.51 Å [CoSe₄ tetrahedron, angles 101 to 118°]", "Se1": "3 Co (1 at 2.36 and 2 at 2.41 Å) and 2 K at 3.30 Å", "Se2": "4 Co (2 at 2.38, 1 at 2.50 and 1 at 2.51 Å) and 3 K (2 at 3.41 and 1 at 4.07 Å)", "Se3": "3 Co (1 at 2.35 and 2 at 2.48 Å) and 3 K (2 at 3.34 and 1 at 3.45 Å)"}, "lowest_mixture_of_other_formulas": [{"formula": "K2Co3Se4", "space_group": "Ibam", "share_of_atoms": 0.562, "formation_energy_eV_per_atom": -0.721, "structure_is_from": "our own calculations"}, {"formula": "KCo2Se4", "space_group": "Pmmn", "share_of_atoms": 0.292, "formation_energy_eV_per_atom": -0.584, "structure_is_by_analogy": true}, {"formula": "Co3Se4", "space_group": "Fd-3m", "share_of_atoms": 0.146, "formation_energy_eV_per_atom": -0.339, "structure_is_from": "the Materials Project"}], "energy_above_that_mixture_meV_per_atom": 49}, "structure": {"cell": {"a": 8.346, "b": 3.676, "c": 9.773, "beta": 118.2}, "sites": [["K", "2e", 0.0255, 0.25, 0.2505], ["Co", "2e", 0.4817, 0.25, 0.1482], ["Co", "2e", 0.5131, 0.25, 0.592], ["Se", "2e", 0.3453, 0.25, 0.8743], ["Se", "2e", 0.6807, 0.25, 0.4367], ["Se", "2e", 0.7213, 0.25, 0.859]], "relaxed_in": "r²SCAN", "before_relaxation": {"source": "a calculated one from the Open Quantum Materials Database", "space_group": "P2_1/m", "cell": {"a": 8.229, "b": 3.624, "c": 9.46, "beta": 115.67}, "sites": [["K", "2e", 0.0243, 0.25, 0.2697], ["Co", "2e", 0.4719, 0.25, 0.1556], ["Co", "2e", 0.5257, 0.25, 0.607], ["Se", "2e", 0.3498, 0.25, 0.8734], ["Se", "2e", 0.6696, 0.25, 0.4389], ["Se", "2e", 0.7361, 0.25, 0.8642]]}}, "notes_on_the_results": {"notes": ["Through its 6 Se, Co1 shares edges with 6 Co, and a corner with 1 Co (Co–Se–Co 115°). Through its 4 Se, Co2 shares edges with 4 Co, and corners with 3 Co (Co–Se–Co 101 to 115°). That count leaves out K.", "The formation energy is relative to bcc K, ferromagnetic fcc Co (lower in r²SCAN than its usual form) and trigonal Se.", "The relaxed crystal is itself among the listed phases, one from OQMD.", "In its magnetic order, a distortion strains the crystal by up to 1.6% and shifts atoms by up to 0.06 Å, which is averaged out in the structure that is given."]}, "run_times": {"relaxation_and_ground_state": ["The learned potential PET-OMat, first guess at the structure, which DFT may not use (12 atoms): 12 s on 4 vCPUs (AMD EPYC).", "r²SCAN single point, 22 runs: from 14 s (12 atoms, 40 k-points, spin-polarised) to 3.7 min (12 atoms, 144 k-points, spin-polarised, light settings) on 4 vCPUs, summing to 35 min.", "r²SCAN single point, 2 runs (spin-polarised): 39 s (24 atoms, 100 k-points) and 1.9 min (48 atoms, 50 k-points, light settings) on 16 vCPUs (AMD EPYC).", "r²SCAN single point, 2 runs (spin-polarised): 4 s (24 atoms, 100 k-points, light settings) and 6 s (48 atoms, 50 k-points) on one H100 GPU.", "r²SCAN relaxation (12 atoms, 168 k-points, spin-polarised, 8 steps): 48 s on 16 vCPUs (AMD EPYC).", "r²SCAN relaxation, 2 runs (spin-polarised): 6 s (24 atoms, 36 k-points, 9 steps) and 9 s (48 atoms, 18 k-points, 8 steps) on one H100 GPU.", "r²SCAN relaxation (12 atoms, 72 k-points, spin-polarised, 8 steps): 2.5 min on 4 vCPUs (Intel Xeon 6975P-C).", "r²SCAN single point with band energies, 2 runs (24 atoms, 100 k-points, spin-polarised): 5 s (bands at 38 k-points) and 7 s (bands at 156 k-points) on one H100 GPU.", "r²SCAN single point with band energies (24 atoms, 100 k-points, bands at 30 k-points, spin-polarised): 49 s on 16 vCPUs (AMD EPYC).", "Together these used 3.6 vCPU-hours and 37 s of an H100."]}}